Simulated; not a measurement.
{"formula": "Ag2HgS2", "space_group": "P2_1/c", "property": "dielectric response", "method": {"name": "r²SCAN perturbation theory, at 0 K", "program": "dft", "known_error": "In our tests against measurements, in r²SCAN, electronic permittivities over 5, in transition metals' compounds, were typically 16% too high (12 crystals), and static ones under 20 in those compounds were 13% off (10, mostly measured at room temperature)."}, "notes": ["In our tests on crystals that have gaps under 1.5 eV and no Pb or Bi, the electronic permittivity was up to 40% off.", "The indices and the reflectance, at normal incidence, hold well below the gap and above the vibrations, and the polarisability is by Clausius and Mossotti's relation. A single permittivity is a mean over directions, and the single index and the reflectance follow from the mean electronic permittivity. The principal indices are listed lowest first, and the birefringence is their spread.", "Tensors have x along a and y in the plane of a and b, and a Born tensor is that of the atom at its site's listed position, with a row for each direction of the field.", "The listed frequencies are harmonic, at Γ and transverse, with each degenerate set given once. Stability away from Γ wasn't calculated.", "The values leave out spin–orbit coupling.", "The remaining notes are on the crystal's structure and ground state.", "A real form can lie above another if it is made at high pressure or temperature. DFT can also misrank two forms, as r²SCAN puts rutile above anatase, and hcp Co above bcc.", "r²SCAN puts Cu's and Ag's filled d levels too high, so such a compound's gap is typically 0.6 to 1.1 eV too narrow, and can close."], "caution": "The crystal's structure or ground state is in some doubt; see the notes after the results.", "values": {"static_permittivity": 15.9, "electronic_permittivity": 9.05, "ionic_permittivity": 6.83, "refractive_index": 3.01, "principal_refractive_indices": [2.926, 2.95, 3.143], "birefringence": 0.216, "reflectance_below_the_gap": 0.251, "electronic_polarisability_Å3_per_formula_unit": 18.0, "static_permittivity_tensor": [[17.0, 0, -1.5], [0, 14.6, 0], [-1.5, 0, 16.0]], "electronic_permittivity_tensor": [[9.01, 0, -0.62], [0, 8.7, 0], [-0.62, 0, 9.43]], "born_charges_e": [{"site": "Ag", "mean": 1.1, "tensor": [[1.09, 0.3, -0.03], [0.27, 1.0, 0.04], [0.11, -0.11, 1.23]]}, {"site": "Hg", "mean": 1.91, "tensor": [[2.05, -0.24, -0.44], [-0.33, 1.67, 0.37], [-0.52, 0.28, 2.0]]}, {"site": "S", "mean": -2.06, "tensor": [[-2.12, 0, 0.26], [-0.05, -1.83, 0.28], [0.15, 0.08, -2.23]]}], "infrared_active_frequencies_cm-1": [24, 39, 43, 50, 50, 60, 69, 88, 94, 183, 193, 221, 228, 325, 327], "permittivity_that_each_adds": [0.33, 0.54, 1.27, 0.63, 0.14, 0.32, 0.17, 0.87, 0.05, 0.35, 0.85, 0.58, 0.28, 0.35, 0.1], "other_optical_frequencies_cm-1": [31, 39, 60, 65, 69, 123, 164, 187, 254, 270, 276, 299], "highest_polar_longitudinal_frequency_cm-1": 344}, "structure": {"cell": {"a": 4.127, "b": 7.927, "c": 6.726, "beta": 109.39}, "sites": [["Ag", "4e", 0.3813, 0.1489, 0.5959], ["Hg", "2a", 0, 0, 0], ["S", "4e", 0.1903, 0.6264, 0.2353]], "relaxed_in": "r²SCAN", "starting_structure": "a measured one from the Crystallography Open Database"}, "ground_state": {"method": "r²SCAN", "program": "dft", "energy_above_hull_meV_per_atom": 12, "magnetic_order": "none"}, "notes_on_the_results": {"notes": ["Of the 6.83 that the ions add to the mean permittivity, 1.27 comes from the vibration at 43 cm⁻¹ (kinetic energy 49% Hg and 44% Ag), 0.87 from that at 88 cm⁻¹ (57% Ag, 29% Hg and 14% S) and 0.85 from that at 193 cm⁻¹ (78% S and 22% Ag). The lowest vibration that adds 0.1 or more is at 24 cm⁻¹ (58% Ag and 38% Hg), and adds 0.33. The polar vibrations' mean frequency, weighted by what each adds and taken over inverse squares, is 56 cm⁻¹.", "The lowest optical vibration's kinetic energy is 58% Ag and 38% Hg, and the highest one's 80% S and 19% Hg.", "The structure's symmetry forbids piezoelectricity.", "The remaining notes are on the crystal's structure and ground state.", "The crystal lies 12 meV per atom above another structure of this formula, one from Alexandria in space group C2/m."]}, "run_times": {"this_property": ["r²SCAN DFPT Γ-point phonons, permittivity and Born charges with their ground state (10 atoms, 108 k-points, 864-point k-mesh for the field's response in a reduced basis): 6.5 min on 16 vCPUs (AMD EPYC).", "r²SCAN DFPT permittivity and Born charges with their ground state (10 atoms, 432 k-points, 2,880-point k-mesh for the field's response in a reduced basis): 11 min on 32 vCPUs (Intel Xeon).", "Together these used 7.8 vCPU-hours."]}}